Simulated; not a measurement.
{"material": "amorphous Sb₃₃Ge₂₇Te₄₀", "family": "selector and phase-change alloys", "design": {"base": "Ge", "second": "Te", "second_percent": 40, "third": "Sb", "third_percent": 33, "fourth": null, "fourth_percent": 0}, "nominal_atomic_percent": {"Ge": 27.0, "Sb": 33.0, "Te": 40.0}, "method": "One cell of this glass, which learned potentials quenched from the melt and DFT then relaxed. One cell's values scatter about the glass's. The melts were cooled under a load, which was chosen to bring six trial glasses near their measured densities. So fast a quench leaves more disorder than a real glass has, and the composition may really crystallise or unmix. The cells were relaxed in r²SCAN+rVV10 at one k-point, without spin, first by VASP and then more tightly by our DFT code, which moved this cell's atoms by up to 0.05 Å. The density, the neighbours, the spectrum and HSE06's levels are our DFT code's, of the cells as it left them. The moduli, the formation energy and any dielectric constant are VASP's, of the cells as VASP had left them. A cell counts as relaxed if no force is over 0.15 eV/Å. A learned potential proposes how the ions follow a strain or a field, and directions in which it slides are pinned. That can leave one cell's modulus a fifth too high. The moduli are Voigt's averages, an upper bound. Neighbours are counted within 0.4 Å of the sum of their covalent radii but not across four-membered rings, and their means are over the atoms. The mean bond length averages each kind of bond's median. The formation energy is from the elements' crystals and molecules, whose runs had their own cutoff and k-meshes, with no correction. The electrons' responses are plain r²SCAN's. The spectrum is our DFT code's, of independent electrons on a 2×2×2 mesh, with the empty bands raised by HSE06's shift. Tauc's line is fitted where α is 100,000 to 400,000 per cm. The index is at 1550 nm, from that spectrum alone. The index leaves out the defects' absorption, below the Tauc gap or under 0.25 eV in r²SCAN. A nearly gapless cell's index can be a fifth from the others'. In plain r²SCAN this cell's gap is 0.28 eV at Γ, but it has none on the spectrum's mesh, so a gap at Γ overstates its band gap.", "check_against_measurements": {"summary": "Against measurements on chalcogenide films and glasses, this method's mean error, and its root-mean-square error in a change, were: density 3% low and 4% (32 cases, and 1 with no value); Young's modulus 14% low and 20% (32 cases); index 7% high and 11% (18 cases); dielectric constant κ 4% high and 24% (8 cases, and 2 with no value); Tauc gap 22% low and 29% (27 cases). Over amorphous materials of all sorts, they were 1% high and 2% for 50 bond lengths, and 1% high and 13% for 53 coordination numbers. Between like materials the Tauc gap did no better than predicting no change. There were too few cases to judge dielectric constant κ. No formation energy or thermal conductivity was compared. The check didn't have our DFT code's relaxation, spectra and levels, so the errors with those are untested.", "properties": {"density": {"bar": "met", "least_change_taken_as_resolved": "10%"}, "Young's modulus": {"bar": "missed, with an error in a change of 20%, against a bar of 13% and 44% for predicting no change", "least_change_taken_as_resolved": "22%"}, "refractive index": {"bar": "missed, with an error in a change of 11%, against a bar of 3.5% and 22% for predicting no change", "least_change_taken_as_resolved": "13%"}, "mean bond length": {"bar": "missed, with an error in a change of 2.7% among films, against a bar of 2% and 22% for predicting no change", "least_change_taken_as_resolved": "4%"}, "mean coordination number": {"bar": "missed, with an error in a change of 13% (15% among films), against a bar of 10% and 69% for predicting no change", "least_change_taken_as_resolved": "17%"}}, "failed": {"Tauc gap, between like materials": "an error in a change of 29%, against a bar of 9% and 24% for predicting no change"}}, "atoms_in_the_cell": {"Ge": 26, "Sb": 32, "Te": 39}, "density_g_per_cm3": 5.824, "youngs_modulus_gpa": null, "mean_coordination": 3.01, "mean_bond_length_angstrom": 2.763, "formation_energy_ev_per_atom": 0.068, "refractive_index": null, "tauc_gap_ev": 0.286, "bulk_modulus_gpa": null, "shear_modulus_gpa": null, "hse06_gap_between_levels_at_gamma_ev": 0.381, "failures": ["It gave no response to a field. As VASP had left it, its gap in r²SCAN is under 0.25 eV, which is too narrow for a finite field."], "structure_from_the_learned_potential": {"cubic_cell_side_angstrom": 14.457, "positions_angstrom": {"Ge": [[11.718, 5.25, 1.147], [1.166, 12.689, 5.371], [12.468, 5.564, 3.481], [1.241, 7.114, 10.852], [8.55, 12.72, 0.047], [8.666, 1.787, 11.989], [13.957, 0.871, 14.322], [2.055, 13.324, 3.127], [7.617, 3.066, 9.994], [1.441, 4.659, 11.393], [0.225, 8.36, 4.768], [6.45, 10.87, 11.964], [14.367, 9.723, 13.193], [5.765, 12.683, 8.881], [7.741, 10.373, 14.036], [13.453, 4.608, 12.014], [7.569, 5.451, 0.098], [1.861, 1.297, 2.637], [11.63, 5.249, 10.329], [11.311, 3.078, 0.076], [9.447, 6.592, 10.115], [12.809, 2.246, 12.639], [10.614, 12.596, 3.927], [5.143, 3.207, 14.166], [6.141, 6.329, 8.019], [4.093, 2.516, 8.493]], "Sb": [[9.689, 11.262, 6.161], [11.051, 0.769, 11.233], [13.092, 3.782, 6.768], [7.306, 9.701, 2.268], [5.065, 6.727, 10.401], [7.156, 0.968, 5.646], [2.575, 5.335, 2.24], [8.496, 5.143, 8.119], [14.403, 1.483, 10.077], [9.854, 9.007, 13.06], [3.423, 9.75, 1.221], [10.43, 10.83, 10.827], [4.42, 0.076, 5.483], [10.283, 6.855, 6.405], [1.58, 13.767, 13.55], [2.545, 11.138, 10.637], [2.908, 13.44, 8.781], [5.237, 5.993, 3.32], [12.314, 14.008, 1.587], [0.927, 9.909, 8.515], [4.633, 4.622, 6.681], [12.408, 10.302, 6.828], [12.886, 12.628, 8.497], [6.317, 8.616, 6.69], [4.691, 13.454, 2.79], [5.582, 0.047, 11.872], [11.1, 12.802, 13.746], [10.267, 13.607, 7.76], [7.341, 0.67, 14.048], [10.506, 0.552, 5.232], [4.81, 10.525, 3.621], [0.256, 14.451, 7.187]], "Te": [[0.26, 5.123, 4.78], [3.383, 5.27, 14.02], [13.474, 6.314, 14.037], [8.227, 12.791, 2.699], [11.705, 10.265, 0.351], [2.541, 8.627, 12.544], [2.288, 7.429, 8.443], [9.584, 6.752, 1.444], [2.891, 11.227, 6.709], [0.925, 11.772, 1.383], [13.755, 11.124, 4.444], [6.628, 1.06, 8.472], [5.253, 9.909, 9.793], [5.065, 3.731, 10.769], [1.351, 7.978, 2.15], [3.963, 8.113, 5.117], [10.223, 1.481, 1.791], [14.396, 12.155, 11.849], [6.596, 3.633, 1.953], [13.245, 1.107, 4.892], [8.089, 12.6, 10.718], [2.775, 2.435, 4.743], [1.095, 3.721, 8.791], [3.789, 1.103, 0.826], [10.677, 4.343, 4.974], [9.465, 4.095, 12.992], [11.024, 2.853, 9.187], [7.542, 7.049, 11.864], [9.544, 8.917, 8.864], [12.148, 8.122, 3.814], [5.633, 7.67, 1.021], [0.175, 2.839, 1.414], [7.022, 3.803, 5.441], [4.525, 12.233, 13.166], [6.543, 12.267, 6.334], [12.751, 6.328, 8.161], [13.449, 8.611, 10.836], [2.502, 0.928, 11.21], [7.969, 7.591, 4.644]]}}, "structure_relaxed_by_dft": {"cubic_cell_side_angstrom": 14.531, "positions_angstrom": {"Ge": [[11.758, 5.22, 1.158], [1.115, 12.717, 5.403], [12.515, 5.574, 3.5], [1.11, 7.161, 10.81], [8.642, 12.772, 0.029], [8.686, 1.799, 12.064], [14.035, 0.87, 14.417], [1.975, 13.388, 3.164], [7.804, 3.332, 10.105], [1.24, 4.725, 11.364], [0.284, 8.335, 4.707], [6.545, 10.969, 12.069], [14.517, 9.891, 13.207], [5.745, 12.889, 9.12], [7.895, 10.399, 14.07], [13.377, 4.631, 12.07], [7.685, 5.445, 14.523], [1.809, 1.308, 2.718], [11.495, 5.259, 10.447], [11.456, 2.994, 0.144], [9.398, 6.729, 10.076], [13.0, 2.186, 12.568], [10.603, 12.775, 3.771], [5.266, 3.034, 14.244], [6.155, 6.491, 8.034], [4.181, 2.679, 8.711]], "Sb": [[9.965, 11.022, 5.817], [11.06, 0.804, 11.283], [13.118, 3.904, 6.899], [7.356, 9.579, 2.133], [5.092, 6.928, 10.429], [7.087, 1.042, 5.743], [2.742, 5.29, 2.235], [8.516, 5.307, 8.015], [0.052, 1.339, 10.272], [9.983, 9.003, 13.117], [3.413, 9.831, 1.119], [10.586, 10.894, 10.95], [4.369, 0.044, 5.645], [10.301, 7.038, 6.386], [1.648, 13.884, 13.65], [2.578, 11.258, 10.775], [2.948, 13.382, 8.739], [5.518, 5.92, 3.107], [12.399, 14.052, 1.702], [0.901, 10.055, 8.7], [4.434, 4.818, 6.889], [12.611, 10.233, 6.767], [12.833, 12.54, 8.465], [6.289, 8.725, 6.596], [4.644, 13.503, 2.965], [5.652, 0.027, 11.918], [11.205, 12.888, 13.893], [10.142, 13.282, 7.579], [7.434, 0.608, 14.113], [10.451, 0.569, 5.258], [4.866, 10.488, 3.517], [0.109, 14.414, 7.259]], "Te": [[0.216, 5.112, 4.813], [3.487, 5.042, 14.086], [13.554, 6.275, 14.112], [8.172, 12.815, 2.668], [11.817, 10.299, 0.309], [2.452, 8.453, 12.634], [2.203, 7.543, 8.397], [9.595, 6.753, 1.413], [2.879, 11.287, 6.76], [1.01, 11.729, 1.392], [13.871, 11.092, 4.367], [6.725, 1.344, 8.587], [5.317, 10.125, 9.86], [5.148, 3.996, 10.903], [1.462, 7.908, 2.074], [4.049, 8.089, 4.947], [10.33, 1.452, 1.935], [14.498, 12.375, 11.874], [6.876, 3.596, 1.856], [13.28, 1.075, 4.991], [8.249, 12.665, 10.817], [2.561, 2.213, 5.039], [0.984, 3.622, 8.867], [3.854, 1.066, 1.028], [10.647, 4.509, 5.03], [9.624, 4.066, 13.1], [10.927, 2.879, 9.24], [7.555, 7.123, 11.878], [9.611, 9.103, 8.926], [12.312, 8.157, 3.667], [5.638, 7.663, 0.779], [0.167, 2.867, 1.461], [6.622, 3.911, 5.416], [4.729, 12.323, 13.408], [6.772, 12.559, 6.667], [12.698, 6.369, 8.305], [13.48, 8.787, 10.901], [2.595, 1.161, 11.56], [8.009, 7.666, 4.636]]}}, "structure_as_vasp_had_left_it": {"cubic_cell_side_angstrom": 14.543, "positions_angstrom": {"Ge": [[11.766, 5.219, 1.155], [1.099, 12.732, 5.406], [12.528, 5.576, 3.501], [1.113, 7.171, 10.822], [8.645, 12.778, 0.032], [8.703, 1.774, 12.069], [14.063, 0.874, 14.435], [1.971, 13.397, 3.167], [7.834, 3.33, 10.109], [1.26, 4.73, 11.378], [0.289, 8.333, 4.72], [6.557, 10.978, 12.072], [14.516, 9.919, 13.216], [5.737, 12.928, 9.136], [7.901, 10.403, 14.08], [13.403, 4.632, 12.083], [7.694, 5.456, 14.518], [1.815, 1.31, 2.724], [11.512, 5.255, 10.459], [11.469, 2.987, 0.137], [9.412, 6.732, 10.082], [13.022, 2.182, 12.582], [10.613, 12.779, 3.774], [5.264, 3.029, 14.244], [6.164, 6.501, 8.042], [4.18, 2.69, 8.742]], "Sb": [[9.957, 11.045, 5.846], [11.088, 0.778, 11.298], [13.126, 3.898, 6.9], [7.362, 9.588, 2.147], [5.096, 6.948, 10.439], [7.081, 1.034, 5.749], [2.751, 5.281, 2.255], [8.53, 5.312, 8.013], [0.044, 1.339, 10.276], [9.997, 9.012, 13.117], [3.422, 9.822, 1.123], [10.609, 10.907, 10.942], [4.357, 0.027, 5.653], [10.328, 7.054, 6.398], [1.663, 13.89, 13.66], [2.572, 11.273, 10.788], [2.935, 13.419, 8.763], [5.543, 5.916, 3.113], [12.416, 14.063, 1.704], [0.892, 10.074, 8.698], [4.421, 4.829, 6.906], [12.617, 10.238, 6.775], [12.843, 12.554, 8.475], [6.294, 8.742, 6.605], [4.644, 13.497, 2.968], [5.667, 0.01, 11.926], [11.211, 12.912, 13.895], [10.147, 13.315, 7.61], [7.442, 0.608, 14.135], [10.428, 0.568, 5.253], [4.863, 10.487, 3.535], [0.098, 14.445, 7.254]], "Te": [[0.222, 5.121, 4.818], [3.477, 5.041, 14.104], [13.576, 6.276, 14.13], [8.173, 12.814, 2.672], [11.844, 10.311, 0.293], [2.458, 8.473, 12.644], [2.206, 7.557, 8.406], [9.606, 6.768, 1.404], [2.874, 11.31, 6.77], [0.996, 11.747, 1.386], [13.876, 11.095, 4.364], [6.726, 1.344, 8.594], [5.308, 10.145, 9.864], [5.165, 4.016, 10.928], [1.46, 7.905, 2.079], [4.053, 8.068, 4.963], [10.335, 1.45, 1.936], [14.494, 12.404, 11.876], [6.891, 3.595, 1.841], [13.261, 1.097, 4.995], [8.267, 12.674, 10.807], [2.563, 2.215, 5.051], [0.991, 3.626, 8.877], [3.858, 1.058, 1.022], [10.664, 4.509, 5.042], [9.633, 4.058, 13.101], [10.945, 2.874, 9.246], [7.57, 7.145, 11.888], [9.611, 9.111, 8.92], [12.323, 8.162, 3.673], [5.635, 7.67, 0.775], [0.17, 2.877, 1.474], [6.602, 3.916, 5.413], [4.729, 12.322, 13.42], [6.773, 12.574, 6.68], [12.717, 6.374, 8.317], [13.484, 8.796, 10.913], [2.62, 1.133, 11.53], [8.026, 7.688, 4.636]]}}, "notes_on_the_results": {"why_null": "Values of refractive_index that aren't known to be sound are left out. Values of youngs_modulus_gpa, bulk_modulus_gpa and shear_modulus_gpa that aren't known to be sound are left out."}, "run_times": ["melt and quench on a learned NEP in LAMMPS, and an anneal on PET-MAD-S 1.6, 6 runs (97 to 103 atoms): 965 to 1,446 s each on 4 vCPUs (AMD EPYC).", "r²SCAN+rVV10 relaxation in our DFT code, 6 runs (97 to 103 atoms): 74 to 230 s each on 8 vCPUs (AMD EPYC, Intel Xeon).", "r²SCAN optical spectrum and HSE06 levels in our DFT code, 6 runs (97 to 103 atoms): 115 to 292 s each on 16 vCPUs (AMD EPYC, Intel Xeon)."]}